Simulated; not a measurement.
{"material": "amorphous Sn₅₆Ga₂₃In₂₁ oxide", "nominal_atomic_percent": {"Ga": 8.27, "In": 7.55, "O": 64.03, "Sn": 20.14}, "how_its_cells_were_made": "The learned potential PET-MAD-S 1.6 cooled 6 melts of about 100 atoms (starting temperature 3400 to 4000 K) at 75 to 87 K/ps, with its pressure corrected to DFT's, to 45% of their starting temperature, and then to 300 K in a few ps. VASP, in r²SCAN+rVV10 without spin, then relaxed each glass's atoms and volume at 0 K. Springs kept the hot anions from pairing. So fast a quench leaves more disorder than a real glass has, and the composition may really crystallise or unmix.", "cell": "Number 3 of 6. One cell's values scatter about the glass's.", "atoms_in_the_cell": {"Ga": 8, "In": 8, "O": 64, "Sn": 20}, "structure": {"method": "A learned potential's quench, last relaxed in r²SCAN+rVV10 by our DFT code.", "cubic_cell_side_angstrom": 10.928, "positions_angstrom": {"Ga": [[1.38, 5.62, 4.97], [7.45, 7.5, 3.97], [2.29, 5.35, 8.66], [4.01, 10.48, 6.58], [5.06, 9.29, 9.35], [0.98, 0.7, 10.16], [0.66, 3.57, 3.23], [8.66, 10.07, 4.27]], "In": [[2.24, 8.46, 3.85], [6.33, 4.57, 0.47], [4.4, 7.39, 6.29], [9.39, 5.74, 2.3], [10.22, 6.39, 9.78], [6.24, 1.0, 0.62], [9.06, 10.43, 1.0], [3.11, 2.87, 5.86]], "O": [[7.9, 3.3, 5.1], [8.18, 4.23, 1.38], [6.77, 2.0, 7.49], [2.78, 0.85, 6.08], [9.26, 8.69, 10.72], [8.11, 1.37, 1.39], [0.39, 4.99, 8.81], [6.2, 4.94, 9.28], [10.78, 6.19, 5.94], [5.01, 10.71, 10.49], [5.09, 4.8, 2.48], [0.16, 7.8, 8.35], [1.88, 3.88, 7.19], [10.16, 2.18, 3.05], [5.62, 7.18, 4.16], [2.71, 6.97, 2.24], [10.13, 10.05, 7.05], [9.93, 10.23, 2.93], [9.62, 2.92, 9.84], [2.97, 6.91, 7.89], [10.57, 3.8, 5.02], [7.08, 9.81, 0.96], [8.69, 0.17, 9.49], [1.98, 10.04, 2.45], [8.88, 8.38, 4.97], [4.45, 8.84, 2.33], [7.03, 9.43, 3.7], [6.17, 6.55, 6.73], [0.55, 5.62, 3.25], [1.81, 6.53, 10.23], [8.16, 0.7, 5.07], [5.81, 6.65, 0.8], [4.99, 9.27, 7.53], [10.64, 6.65, 0.88], [4.98, 3.52, 6.55], [4.08, 1.85, 8.9], [3.87, 9.3, 5.02], [3.46, 8.79, 10.34], [2.4, 9.71, 7.61], [8.2, 6.3, 10.21], [5.48, 0.34, 5.49], [0.3, 0.85, 4.96], [8.68, 7.99, 7.83], [6.45, 8.12, 9.51], [1.92, 2.13, 2.81], [8.39, 5.85, 4.18], [10.75, 0.88, 0.8], [4.8, 2.73, 0.88], [3.64, 4.36, 9.44], [6.78, 2.49, 10.04], [8.12, 7.41, 2.19], [4.66, 2.48, 4.23], [4.78, 0.47, 2.27], [9.62, 2.48, 7.19], [1.24, 2.64, 10.11], [8.56, 5.16, 7.63], [10.91, 4.04, 1.47], [2.56, 0.77, 0.24], [2.77, 6.8, 5.04], [0.84, 9.03, 5.33], [2.67, 4.18, 1.17], [2.32, 4.09, 4.3], [0.74, 1.07, 8.22], [0.65, 9.82, 9.85]], "Sn": [[3.18, 2.69, 10.51], [3.77, 3.28, 2.66], [1.05, 10.79, 6.59], [9.58, 2.04, 5.1], [9.5, 2.72, 0.97], [4.71, 6.76, 2.45], [9.69, 9.46, 8.93], [5.36, 3.29, 8.52], [7.39, 7.91, 0.38], [0.61, 0.58, 2.8], [6.26, 2.21, 5.52], [7.21, 6.53, 8.37], [2.0, 8.33, 9.06], [1.46, 5.78, 1.2], [8.28, 1.95, 8.74], [5.23, 10.15, 3.76], [9.05, 4.95, 5.78], [10.26, 8.07, 6.37], [0.34, 3.07, 8.33], [3.6, 10.17, 1.0]]}}, "density": {"method": "The volume that VASP's r²SCAN+rVV10 gave after the learned potential's quench.", "known_error": "It was 4% from the measured density (root mean square) in 45 oxide glasses and dense films.", "g_per_cm3": 6.2}, "thermal_conductivity": {"method": "Calculated by the harmonic theory of Allen and Feldman, in r²SCAN+rVV10 without spin, by our plane-wave PAW DFT code. That relaxed the cell's atoms again at its volume, to 0.003 eV/Å, and found its force constants by perturbation theory, at 500 eV and Γ. They were interpolated to 4×4×4 wavevectors, with the long-ranged forces of the Born charges. A mode's diffusivity sums its couplings to the others by the heat flux, and we gave that sum's delta function a Gaussian's standard deviation of 1.1 meV, which is four spacings of the lower half of the modes. The modes have Bose–Einstein statistics, and the structure is frozen at every temperature. Anharmonicity, the long free paths of sound waves, any electrons' heat and a film's interfaces are left out.", "known_error": "It usually reads low, and it failed its check on films. For about 55 bulk oxide glasses at room temperature, it gave a median 0.8 of the measured value, and 0.65 to 1.1 for eight in ten. About a quarter of those were measured as diffusivities, which we multiplied by our own heat capacities. For 19 oxide and nitride films the median was 0.8 too, but that range was 0.5 to 1.6, and it predicted the changes between one laboratory's films no better than assuming none. In–Zn and In–Ga–Zn oxides read 0.45 to 0.75, and no oxide of Hf or Zr could be checked. Other temperatures are nearly unchecked, and the cold values can be much lower still, as Si₃N₄'s was at 100 K.", "at_300_k_w_per_m_k": 0.767, "along_x_y_and_z_at_300_k_w_per_m_k": [0.775, 0.775, 0.749], "by_temperature_w_per_m_k": {"100 K": 0.414, "150 K": 0.551, "200 K": 0.648, "250 K": 0.717, "300 K": 0.767, "400 K": 0.828, "500 K": 0.861, "600 K": 0.882}}, "dielectric_response": {"method": "Perturbation theory in r²SCAN+rVV10 by our DFT code, on a shifted 2×2×2 mesh, with the ions' part from the harmonic modes at Γ. One soft mode can dominate that part in a cell.", "known_error": "These weren't themselves checked against measurements. In 356 oxide cells both constants were a median 2% above those of a method in VASP, whose static constant erred by about 25% against measured oxides. That one was 1.6 to 1.8 times too high for five of nine films with much La or Zr, and only 0.4 to 0.6 of the four highest measured constants, those of Nb₂O₅, SrTa₂O₆, LaLuO₃ and a bismuth borate.", "electronic_dielectric_constant": 4.1, "static_dielectric_constant": 13.1, "mean_born_charges_e": {"Ga": 3.04, "In": 3.35, "O": -2.06, "Sn": 4.03}}, "run_times": ["r²SCAN+rVV10 relaxation, perturbation theory with a field and Allen–Feldman sums in our DFT code (100 atoms): 669 s on 16 vCPUs (AMD EPYC)."]}